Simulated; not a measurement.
{"material": "amorphous SiO₂/largely crystalline HfO₂ with an oxide layer of 50% C and 50% Gd", "family": "dipole layers between amorphous silica and largely crystalline hafnia", "design": {"dopant": "Gd", "codopant": "C", "share": 50}, "added_cations_1e14_per_cm2": {"C": 3.63, "Gd": 3.63}, "method": "Learned potentials made this structure. NEP89 quenched the two films, and PET-MAD relaxed them, and then, with every mass set to 25 u, melted the middle of the stack at 5000 K, held it at 3200 K for 4.5 ps, cooled it to 1400 K in 9 ps and then to 100 K, and relaxed it. r²SCAN in VASP at 420 eV (PAW, Γ point, dipole correction) then relaxed it for up to 12 steps, towards 0.12 eV/Å. Atoms tagged 0 stayed where the potentials put them, and those tagged 2 moved as one body. A threshold shift is the vacuum step of a blank, which is the same stack with a layer of HfO₂, less this stack's. The learned potential is poor for open 4f shells, so it melted Y in place of Gd, and only the DFT relaxation tells the two apart. There Gd is trivalent, with its 4f electrons held in the core, so their levels are left out of the gap. In trials with C alone, no chain of bonds joined the silica to the hafnia in 12 of 16 cells. The shift of such a cell is that of two separate faces with the oxide between them, and not of a bonded gate stack. About half of the carbon was free CO₂. Our DFT code has no PAW file of Eu, Gd or Yb with 4f in the core, so VASP calculated these cells. The undoped ones are our DFT code's.", "check_against_measurements": "This method missed its check: for six elements, differences between mean shifts were 0.32 V off, where 0.25 was allowed and predicting no change gives 0.44. That supports a large change's direction, and not its size. The other quantities are unchecked. No measured shift was compared for C. Measured with Gd alone, in other stacks: about −0.35 V from a cap of unknown dose, though +0.11 V without the gate's silicon overlayer (Caraveo-Frescas et al., Applied Physics Letters, 2012).", "limits": "There is no silicon channel, gate metal or fixed charge, and the layer was put at the interface by hand. The potentials have no explicit long-range electrostatics. PET-MAD's energies favour large dipoles more than r²SCAN's do, so it probably exaggerates differences between layers. The slab's free faces can set its gap. The melt's height is fixed by an assumed volume for each oxide, which the added thickness mostly repeats.", "note": "This is one small glass. Its step scatters from glass to glass by 0.6 to 1.2 V, depending on the layer, so only the mean of many is a prediction. A state's shares are of its weight inside VASP's PAW spheres, and another division would give other shares.", "zero_of_the_shifts": "The blank only adds HfO₂ to HfO₂, which should shift nothing, yet its vacuum step lies 0.26 ± 0.05 V from that of the stack with no layer, for an unknown cause. So the zero of these shifts is unsure by about that much, and those from the blank were mostly more negative than the measured ones.", "threshold_shift_of_all_cells_V": {"mean": -0.53, "standard_error": 0.09, "cells": 125, "mean_from_the_stack_with_no_layer": -0.276}, "r2SCAN": {"vacuum_step_hafnia_less_silica_eV": -0.56, "slab_gap_eV": 4.161, "highest_filled_state_shares": {"O": 0.95, "Si": 0.0, "Hf": 0.05, "Gd": 0.0, "C": 0.0}, "lowest_empty_state_shares": {"O": 0.18, "Si": 0.0, "Hf": 0.7, "Gd": 0.11, "C": 0.0}, "threshold_shift_V": -0.214, "largest_force_left_eV_per_angstrom": 0.149, "dopants": {"C": {"effective_coordination_number": 2.93, "oxygen_bond_angstrom": 1.287, "share_of_its_oxygens_on_Si": 0.0, "share_of_its_oxygens_on_Hf": 0.5}, "Gd": {"effective_coordination_number": 5.6, "oxygen_bond_angstrom": 2.307, "share_of_its_oxygens_on_Si": 0.14, "share_of_its_oxygens_on_Hf": 0.64}}, "Si_O_Si_bridges": 47, "oxygens_on_one_Si": 2, "O_O_bonds": 0}, "structure_from_the_learned_potentials": {"cell_angstrom": [10.5, 10.5, 30.0], "elements": "O O O O O O Si O O O O Si O Si O O O O O O Si Si O O O Si O O Si Si O O Si O O O Si Si O O O Si O Si O Si O O O O O Si Si Si O O Si Si O Si O Si O Si O O O Si O O O Si O O O Hf O O O Hf Hf Hf O O O Hf Hf O O O O O O O O O O O Hf O O Hf O Hf O Hf O O Hf Hf O O Hf O O Hf Hf Hf O O O O O Hf Hf Hf O O O O O O Hf O O O Hf Hf O O Hf Hf O O O O O Gd O O O O C C O O C Gd O C O Gd O O Gd O", "tags": "1000110101101101010001000110101111010011010010111001100011011011001000101211222212112122121222211111122121122121211221122221211112122112111222121111111111111111111111", "positions_angstrom": [[0.331, 5.615, 12.897], [0.661, 9.747, 8.257], [6.392, 0.08, 5.992], [7.056, 6.276, 7.882], [9.015, 1.446, 12.08], [6.501, 4.618, 9.75], [3.548, 4.322, 8.504], [4.558, 0.42, 15.527], [1.014, 5.761, 5.634], [1.934, 9.031, 10.616], [6.39, 0.636, 12.668], [2.032, 4.522, 5.933], [3.432, 7.045, 11.641], [6.632, 9.678, 10.028], [0.21, 8.219, 6.139], [9.051, 2.314, 9.616], [8.786, 9.761, 6.982], [3.688, 5.368, 9.704], [6.623, 9.384, 8.407], [3.448, 2.837, 9.151], [7.683, 5.137, 8.813], [4.75, 0.131, 12.113], [4.848, 4.446, 7.535], [6.923, 8.059, 6.057], [3.56, 4.6, 5.281], [10.216, 6.32, 9.608], [5.125, 4.964, 11.928], [0.083, 6.417, 8.046], [1.562, 10.204, 9.569], [8.781, 2.547, 8.007], [7.336, 8.495, 10.944], [2.572, 4.537, 11.987], [2.646, 8.421, 11.971], [3.738, 9.432, 12.64], [0.452, 0.403, 5.879], [0.27, 3.269, 11.496], [10.4, 6.648, 6.436], [6.131, 1.59, 6.56], [0.926, 5.57, 10.342], [9.191, 7.658, 12.967], [1.228, 3.154, 5.484], [0.992, 4.711, 11.726], [7.602, 1.926, 7.119], [0.953, 1.858, 6.445], [9.669, 7.588, 10.47], [5.069, 4.354, 5.928], [8.897, 5.431, 9.81], [5.159, 9.969, 10.653], [7.043, 3.102, 11.658], [2.431, 1.623, 7.055], [10.278, 2.245, 7.499], [10.074, 1.96, 10.836], [7.372, 1.497, 11.656], [3.51, 1.493, 8.247], [5.62, 2.829, 5.608], [5.017, 1.381, 7.713], [8.397, 7.39, 11.547], [6.611, 4.672, 11.372], [8.871, 6.285, 5.949], [3.711, 5.491, 11.325], [0.677, 0.862, 10.361], [7.275, 6.494, 6.29], [7.541, 5.972, 11.82], [0.188, 7.15, 13.496], [2.263, 4.556, 7.545], [8.531, 4.134, 7.875], [7.348, 0.631, 10.268], [10.399, 9.663, 6.812], [6.222, 5.468, 5.536], [3.064, 0.186, 9.056], [1.401, 8.091, 12.97], [7.186, 9.444, 6.871], [2.475, 2.474, 16.096], [4.025, 10.225, 24.706], [6.456, 1.42, 18.861], [9.2, 6.87, 20.272], [9.262, 2.578, 22.705], [7.522, 7.785, 24.661], [7.527, 10.227, 24.709], [5.773, 3.826, 24.289], [5.741, 2.191, 20.483], [7.524, 1.167, 23.184], [8.543, 4.125, 17.418], [7.634, 1.411, 21.125], [4.023, 2.532, 24.656], [3.982, 10.053, 17.099], [4.028, 6.412, 23.183], [9.275, 0.048, 22.895], [6.153, 6.575, 18.704], [4.022, 4.975, 24.714], [5.549, 9.211, 17.914], [2.268, 2.572, 22.704], [0.528, 4.972, 24.719], [9.27, 7.826, 22.703], [5.777, 0.049, 22.892], [4.656, 3.787, 19.528], [6.963, 3.869, 20.467], [7.758, 1.515, 16.119], [2.273, 1.05, 20.088], [7.5, 6.233, 21.091], [2.317, 9.575, 19.914], [5.777, 9.077, 24.281], [5.77, 2.575, 22.701], [1.9, 6.891, 16.662], [7.523, 4.976, 24.718], [8.81, 3.322, 20.818], [3.979, 4.326, 14.689], [0.518, 2.53, 24.659], [9.272, 3.826, 24.293], [5.696, 5.58, 20.255], [5.776, 5.296, 22.899], [4.01, 1.29, 21.043], [7.524, 6.415, 23.189], [4.04, 6.515, 20.976], [1.027, 1.784, 14.556], [2.278, 9.074, 24.282], [0.528, 6.409, 23.186], [7.13, 2.649, 17.45], [0.229, 7.083, 15.13], [2.284, 7.821, 22.697], [7.517, 2.533, 24.662], [4.032, 7.782, 24.654], [9.276, 5.3, 22.906], [2.381, 7.644, 20.402], [4.024, 1.163, 23.181], [10.463, 3.785, 18.187], [0.578, 6.972, 20.993], [8.182, 8.707, 20.032], [0.424, 1.019, 20.941], [0.533, 7.78, 24.653], [9.212, 2.303, 19.166], [2.276, 5.294, 22.896], [9.275, 9.078, 24.286], [2.23, 6.891, 18.637], [8.9, 6.898, 18.331], [0.526, 10.221, 24.712], [3.563, 3.173, 17.858], [7.21, 8.256, 18.284], [1.732, 2.928, 18.968], [2.273, 0.046, 22.893], [0.524, 1.162, 23.186], [2.274, 3.825, 24.289], [0.483, 5.357, 17.115], [5.777, 7.824, 22.697], [2.566, 8.745, 16.641], [0.254, 2.422, 16.508], [8.754, 9.88, 17.727], [9.235, 1.695, 14.662], [7.2, 5.311, 15.049], [6.891, 3.228, 14.258], [9.851, 4.773, 19.967], [8.936, 3.996, 14.631], [1.284, 2.222, 15.708], [8.79, 9.473, 16.477], [3.445, 1.137, 18.318], [3.048, 6.316, 15.017], [3.482, 5.176, 15.42], [9.004, 6.018, 16.247], [9.422, 10.022, 15.566], [7.64, 4.197, 14.628], [3.265, 5.019, 16.744], [9.06, 0.212, 19.946], [4.072, 1.507, 12.503], [5.265, 3.014, 16.812], [4.798, 2.239, 14.463], [8.067, 8.373, 16.291]]}, "structure_after_r2SCAN": {"cell_angstrom": [10.5, 10.5, 30.0], "elements": "O O O O O O Si O O O O Si O Si O O O O O O Si Si O O O Si O O Si Si O O Si O O O Si Si O O O Si O Si O Si O O O O O Si Si Si O O Si Si O Si O Si O Si O O O Si O O O Si O O O Hf O O O Hf Hf Hf O O O Hf Hf O O O O O O O O O O O Hf O O Hf O Hf O Hf O O Hf Hf O O Hf O O Hf Hf Hf O O O O O Hf Hf Hf O O O O O O Hf O O O Hf Hf O O Hf Hf O O O O O Gd O O O O C C O O C Gd O C O Gd O O Gd O", "tags": "1000110101101101010001000110101111010011010010111001100011011011001000101211222212112122121222211111122121122121211221122221211112122112111222121111111111111111111111", "positions_angstrom": [[0.268, 5.599, 12.841], [0.661, 9.747, 8.257], [6.392, 0.08, 5.992], [7.056, 6.276, 7.882], [8.905, 1.384, 12.014], [6.487, 4.595, 9.718], [3.548, 4.322, 8.504], [4.118, 0.372, 15.312], [1.014, 5.761, 5.634], [1.915, 8.997, 10.586], [6.308, 0.587, 12.592], [2.032, 4.522, 5.933], [3.34, 6.996, 11.669], [6.582, 9.68, 10.002], [0.21, 8.219, 6.139], [9.024, 2.279, 9.604], [8.786, 9.761, 6.982], [3.667, 5.373, 9.702], [6.623, 9.384, 8.407], [3.448, 2.837, 9.151], [7.683, 5.137, 8.813], [4.682, 0.078, 12.037], [4.848, 4.446, 7.535], [6.923, 8.059, 6.057], [3.56, 4.6, 5.281], [10.212, 6.299, 9.6], [5.08, 4.947, 11.906], [0.083, 6.417, 8.046], [1.558, 10.198, 9.569], [8.781, 2.547, 8.007], [7.335, 8.537, 10.907], [2.525, 4.473, 11.966], [2.58, 8.393, 11.964], [3.684, 9.395, 12.615], [0.452, 0.403, 5.879], [0.202, 3.233, 11.487], [10.4, 6.648, 6.436], [6.131, 1.59, 6.56], [0.909, 5.523, 10.32], [9.107, 7.649, 12.912], [1.228, 3.154, 5.484], [0.943, 4.66, 11.703], [7.602, 1.926, 7.119], [0.953, 1.858, 6.445], [9.647, 7.574, 10.437], [5.069, 4.354, 5.928], [8.893, 5.407, 9.819], [5.096, 9.861, 10.61], [6.999, 3.11, 11.654], [2.431, 1.623, 7.055], [10.278, 2.245, 7.499], [10.022, 1.913, 10.84], [7.269, 1.498, 11.594], [3.51, 1.493, 8.247], [5.62, 2.829, 5.608], [5.017, 1.381, 7.713], [8.346, 7.394, 11.486], [6.561, 4.673, 11.34], [8.871, 6.285, 5.949], [3.655, 5.46, 11.327], [0.646, 0.832, 10.369], [7.275, 6.494, 6.29], [7.47, 5.996, 11.751], [0.093, 7.135, 13.425], [2.263, 4.556, 7.545], [8.531, 4.134, 7.875], [7.203, 0.68, 10.188], [10.399, 9.663, 6.812], [6.222, 5.468, 5.536], [3.064, 0.186, 9.056], [1.299, 8.094, 12.931], [7.186, 9.444, 6.871], [2.08, 2.528, 15.835], [3.468, 10.146, 24.435], [5.921, 1.261, 18.672], [8.664, 6.705, 20.022], [8.704, 2.5, 22.433], [6.964, 7.706, 24.389], [6.97, 10.149, 24.437], [5.215, 3.747, 24.017], [5.195, 2.096, 20.242], [6.966, 1.089, 22.912], [8.132, 4.006, 17.114], [7.096, 1.339, 20.881], [3.465, 2.453, 24.384], [3.573, 10.001, 16.893], [3.47, 6.334, 22.911], [8.717, -0.03, 22.623], [5.591, 6.458, 18.477], [3.464, 4.897, 24.443], [5.135, 9.122, 17.646], [1.71, 2.493, 22.432], [-0.03, 4.893, 24.447], [8.712, 7.747, 22.432], [5.219, -0.03, 22.62], [4.105, 3.699, 19.353], [6.457, 3.749, 20.095], [7.392, 1.3, 16.104], [1.741, 0.972, 19.835], [6.959, 6.093, 20.841], [1.741, 9.498, 19.691], [5.219, 8.999, 24.009], [5.213, 2.497, 22.429], [1.56, 6.802, 16.528], [6.965, 4.898, 24.447], [8.275, 3.187, 20.534], [3.816, 4.391, 14.589], [-0.04, 2.451, 24.388], [8.714, 3.748, 24.022], [5.151, 5.472, 20.034], [5.218, 5.218, 22.627], [3.464, 1.197, 20.79], [6.967, 6.337, 22.917], [3.507, 6.438, 20.739], [0.662, 1.72, 14.305], [1.72, 8.996, 24.01], [-0.029, 6.331, 22.915], [6.744, 2.511, 17.337], [0.021, 7.038, 15.043], [1.726, 7.742, 22.425], [6.959, 2.455, 24.39], [3.474, 7.704, 24.383], [8.718, 5.221, 22.635], [1.842, 7.579, 20.214], [3.466, 1.084, 22.91], [10.005, 3.672, 17.946], [0.026, 6.877, 20.738], [7.64, 8.52, 19.767], [-0.131, 0.991, 20.677], [-0.025, 7.702, 24.382], [8.627, 2.185, 18.855], [1.718, 5.215, 22.625], [8.718, 9.0, 24.015], [1.748, 6.787, 18.483], [8.375, 6.708, 18.084], [-0.032, 10.142, 24.44], [3.106, 3.087, 17.649], [6.72, 8.068, 18.016], [1.25, 2.826, 18.731], [1.715, -0.033, 22.621], [-0.034, 1.083, 22.914], [1.716, 3.747, 24.017], [0.109, 5.227, 16.938], [5.219, 7.746, 22.425], [2.192, 8.658, 16.514], [-0.137, 2.313, 16.274], [8.362, 9.642, 17.515], [8.822, 1.519, 14.554], [6.865, 5.156, 14.728], [6.683, 2.958, 14.24], [9.34, 4.625, 19.714], [8.685, 3.908, 14.392], [0.9, 2.181, 15.454], [8.38, 9.278, 16.258], [2.94, 1.051, 18.082], [2.872, 6.383, 14.936], [3.259, 5.214, 15.316], [8.652, 5.928, 15.971], [9.039, 9.836, 15.358], [7.382, 4.034, 14.433], [2.924, 4.982, 16.609], [8.512, 0.061, 19.722], [3.977, 1.47, 12.288], [4.852, 2.893, 16.701], [4.441, 2.234, 14.334], [7.621, 8.206, 16.029]]}, "run_times": ["melt and quench of 2 cells with the learned potential PET-MAD, 64 runs (166 atoms): 3,452 to 7,091 s each on 4 vCPUs (AMD EPYC).", "r²SCAN relaxation in VASP, 126 runs (166 atoms): 1,033 to 8,499 s each on 16 vCPUs (AMD EPYC, Intel Xeon).", "HSE06 single point in VASP, 4 runs (166 atoms): 1,476 to 3,916 s each on 16 vCPUs (AMD EPYC)."]}